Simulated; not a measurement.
{"formula": "Mn3Te8", "space_group": "R-3", "property": "relaxed structure and formation energy", "method": {"name": "r²SCAN+rVV10", "program": "dft"}, "notes": ["A learned potential took the relaxation's first steps, and DFT finished it. No distortion of lower symmetry was looked for, except any that an order of spins or orbitals brings, so the crystal may be unstable against one.", "The values with spin–orbit coupling rest on a further run, with no atom moved and the spins started along c. All the others leave it out.", "The hull is built from a list of measured and predicted phases of these elements, in the same method. Most of those were relaxed by a learned potential and then loosely by DFT, which in a few left the potential's cell as it was.", "In our tests the cohesive energies of 22 transition metals missed by 0.4 eV per atom on average, and a compound carries its elements' errors in proportion.", "The states at the Fermi level are averaged over about 0.1 eV.", "A label such as Te1 counts that element's sites, in the structure's order.", "The formation energy is relative to antiferromagnetic δ-Mn (lower in r²SCAN+rVV10 than its usual form) and trigonal Te.", "Our list of phases has no other structure of this formula, so none was compared.", "r²SCAN+rVV10 can give a metal moments that are too large, or that the real one lacks, and can choose the wrong order."], "structure": {"cell": {"a": 9.706, "c": 11.46}, "sites": [["Mn", "9d", 0.5, 0, 0.5], ["Te", "6c", 0, 0, 0.1205], ["Te", "18f", -0.0131, 0.2398, 0.623]], "relaxed_in": "r²SCAN+rVV10", "before_relaxation": {"source": "a calculated one from the Alexandria database", "space_group": "R-3", "cell": {"a": 9.413, "c": 11.162}, "sites": [["Mn", "9d", 0.5, 0, 0.5], ["Te", "6c", 0, 0, 0.1392], ["Te", "18f", 0.0041, 0.2604, 0.6232]]}}, "values": {"formation_energy_eV_per_atom": -0.296, "energy_above_hull_meV_per_atom": 40, "cohesive_energy_eV_per_atom": 3.06, "band_gap_eV": 0.0, "states_at_fermi_level_per_eV_per_atom": 0.38, "unenhanced_sommerfeld_coefficient_mJ_per_K2_per_mol_of_atoms": 0.9, "density_g_per_cm3": 6.32, "volume_Å3_per_atom": 28.34, "magnetic_order": "ferromagnetic", "kind_of_order_is_decided_in_this_method": true, "net_moment_μB_per_formula_unit": 13.0, "formation_energy_with_spin_orbit_eV_per_atom": -0.293, "band_gap_with_spin_orbit_eV": 0.0, "states_at_fermi_level_with_spin_orbit_per_eV_per_atom": 0.39, "dimensions_of_bonding": 3, "is_polar": false, "nearest_neighbours_Å": {"Te–Te": 2.76, "Mn–Te": 2.84}, "neighbours": {"Mn": "6 Te (2 at 2.84 and 4 at 2.85 Å) [MnTe₆ octahedron, angles 83 to 97°]", "Te1": "1 Te at 2.76 Å and 3 Mn at 2.85 Å", "Te2": "1 Te at 2.77 Å and 2 Mn at 2.84 and 2.85 Å"}, "lowest_mixture_of_other_formulas": [{"formula": "MnTe2", "space_group": "P-3m1", "share_of_atoms": 0.818, "formation_energy_eV_per_atom": -0.41, "structure_is_by_analogy": true}, {"formula": "Te", "share_of_atoms": 0.182}], "energy_above_that_mixture_meV_per_atom": 40}, "notes_on_the_results": {"notes": ["Through its 6 Te, Mn shares corners with 8 Mn (Mn–Te–Mn 113 to 117°).", "The MnTe₂ in the mixture lies 5 meV per atom below a measured form, which is in space group Pa-3 (COD 1011352)."], "on_the_method": {"known_error": "On compounds with a large volume per atom in our tests, it missed measured formation enthalpies by 0.06 eV per atom and volumes by 1.7% on average. Its competing phases and elements may have used any of our builds. Put on one zero, their energies agreed within 0.13 meV per atom in nine of ten, but about one magnetic run in fifty ended in another state."}}, "run_times": {"relaxation_and_ground_state": ["The learned potential PET-OMat, first guess at the structure, which DFT may not use (11 atoms): 8 s on 4 vCPUs (Intel Xeon).", "r²SCAN+rVV10 single point (11 atoms, 32 k-points, spin-polarised): 17 s on 4 vCPUs (Intel Xeon).", "r²SCAN+rVV10 single point, 11 runs (spin-polarised): from 5 s (11 atoms, 108 k-points, light settings) to 4.2 min (44 atoms, 108 k-points) on 16 vCPUs, summing to 7.0 min.", "r²SCAN+rVV10 relaxation, 3 runs (spin-polarised): from 19 s (11 atoms, 128 k-points, 7 steps) to 2.0 min (44 atoms, 32 k-points, 5 steps) on 16 vCPUs (AMD EPYC), summing to 2.8 min.", "r²SCAN+rVV10 single point with band energies, 3 runs (11 atoms, 432 k-points, spin-polarised): from 19 s (bands at 18 k-points) to 37 s (bands at 15 k-points) on 16 vCPUs, summing to 84 s.", "r²SCAN+rVV10 single point with density of states (11 atoms, 54 k-points, 432-point k-mesh for the density of states, spin-polarised): 14 s on 16 vCPUs (AMD EPYC).", "r²SCAN+rVV10+SOC single point with density of states (11 atoms, 54 k-points, 432-point k-mesh for the density of states): 25 s on 16 vCPUs (AMD EPYC).", "Together these used 3.2 vCPU-hours."]}}